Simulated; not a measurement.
{"formula": "Y2Rh3Pt", "space_group": "R-3m", "property": "surface energy and work function", "of": {"face": "(0 1 -1 2)", "termination": "half a plane of Rh, with Y at 0.95 Å beneath it as cut"}, "method": {"name": "r²SCAN on a slab", "program": "dft", "known_error": "In our r²SCAN tests, work functions were 0.2 eV too low on average and up to 0.7 (37 faces of 16 crystals), and five elements' mean surface energies within 21% of measurement; compounds' are untested."}, "notes": ["The surface stress is rough: in our test on one face of a metal, it went from 0.8 to 1.9 N/m with the mesh and the thickness.", "The cut leaves half of one plane on each side, and a face that ends in a whole plane can have very different values.", "The slab is bare and stoichiometric. A learned potential (PET-OMat) chose its cut and starting positions, from which r²SCAN relaxed it. A reconstruction may have been missed, and no other thickness was tried.", "The values leave out spin–orbit coupling."], "values": {"surface_energy_J_per_m2": 1.89, "work_function_eV": 3.7, "tensile_surface_stress_averaged_over_directions_N_per_m": 2.1, "outer_atoms_move_out_from_slab_middle_A": {"Rh": -0.2}}, "structure": {"cell": {"a": 5.322, "c": 13.072}, "sites": [["Y", "6c", 0, 0, 0.3758], ["Rh", "9d", 0.5, 0, 0.5], ["Pt", "3a", 0, 0, 0]], "relaxed_in": "r²SCAN", "starting_structure": "a calculated one from the Alexandria database", "slab": {"atoms": 48, "thickness_A": 15.1, "surface_cell": {"a": 5.32, "b": 10.66, "gamma": 90.0}}}, "ground_state": {"method": "r²SCAN", "program": "dft", "energy_above_hull_meV_per_atom": 0, "magnetic_order": "none"}, "notes_on_the_results": {"notes": ["The cut breaks 28.2 Y–Rh (3.12 to 3.14 Å), 7.0 Rh–Pt (2.67 Å), 7.0 Rh–Rh (2.66 Å), 7.0 Y–Pt (3.12 Å) and 7.0 Y–Y (3.27 Å) bonds per nm², for the two new faces together.", "Another cut of this face gives 1.94 J/m², as the mean of its two sides.", "Another cut of this face gives 1.87 J/m², as the mean of its two sides."]}, "run_times": {"this_property": ["The learned potential PET-OMat, first guess at the structure, which DFT may not use (6 atoms): 9 s on 4 vCPUs (AMD EPYC).", "The learned potential PET-OMat, screening and relaxations of candidate slabs, 4 runs (at most 112 atoms): from 34 s (1 face) to 2.4 min (12 faces) on 16 vCPUs, summing to 4.3 min.", "r²SCAN relaxation in a fixed cell, 8 runs (cell with vacuum): from 21 s (24 atoms, 49 k-points, 4 steps) to 3.3 min (48 atoms, 28 k-points, 5 steps) on 16 vCPUs (Intel Xeon), summing to 13 min.", "r²SCAN single point, 11 runs: from 43 s (12 atoms, 990 k-points) to 3.2 min (24 atoms, 121 k-points, cell with vacuum) on 16 vCPUs (Intel Xeon), summing to 18 min.", "r²SCAN single point, 3 runs (6 atoms): from 37 s (1,815 k-points) to 78 s (2,178 k-points) on 4 vCPUs (Intel Xeon), summing to 3.0 min.", "Together these used 9.6 vCPU-hours.", "These runs were for 8 cuts of its faces together."]}}